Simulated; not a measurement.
{"formula": "Ca3YTi4O12", "space_group": "Pm", "property": "surface energy and work function", "of": {"face": "(0 1 0)", "terminations": ["2 O, with 2 Ti at 0.29 Å beneath it as cut", "Ca2O2, with 2 O at 1.60 Å beneath it as cut"]}, "method": {"name": "r²SCAN on a slab", "program": "dft", "known_error": "In our r²SCAN tests on four faces of Fe and Ni, work functions were 0.25 to 1.0 eV too low, and Fe's mean surface energy matched measurement; other magnets' are untested."}, "notes": ["The slab was started in the crystal's magnetic order, and no other was tried at the face.", "The surface stress is rough: in our test on one face of a metal, it went from 0.8 to 1.9 N/m with the mesh and the thickness.", "The cut breaks 20.4 Ca–O (2.35 to 2.73 Å) and 6.8 Ti–O (1.95 Å) bonds per nm², for the two new faces together.", "The slab's two sides differ, so its energy and stress are their means, and any pair of numbers is in the order of the terminations.", "The slab's atoms weren't shaken in DFT, so any distortion that orders the orbitals at the face may have been missed. In our tests with a U on six faces whose ions have a choice of orbitals, shaking lowered two surface energies, by 12 and 23%.", "The slab is bare and stoichiometric. A learned potential (PET-OMat) chose its cut and starting positions, from which r²SCAN relaxed it, with its middle held. A reconstruction may have been missed, and no other thickness was tried.", "The remaining notes are on the crystal's structure and ground state.", "Without a U, r²SCAN can turn an insulating oxide or halide with moments into a metal.", "r²SCAN can give a metal moments that are too large, or that the real one lacks, and can choose the wrong order."], "caution": "Some of these results are doubtful; see the notes after them.", "values": {"mean_surface_energy_J_per_m2": 1.32, "work_function_eV": [3.03, 1.09], "mean_tensile_surface_stress_averaged_over_directions_N_per_m": 0.8, "outer_atoms_move_out_from_slab_middle_A": [{"O": -0.02}, {"Ca": -0.21, "O": 0.0}]}, "structure": {"cell": {"a": 5.349, "b": 7.635, "c": 5.487, "beta": 90.17}, "sites": [["Ca", "1a", 0, 0, 0], ["Ca", "1a", 0.4803, 0, 0.4961], ["Ca", "1b", 0.5023, 0.5, 0.5925], ["Y", "1b", 0.9796, 0.5, 0.1036], ["Ti", "2c", 0.4888, 0.2482, 0.0432], ["Ti", "2c", 0.9934, 0.2482, 0.5478], ["O", "1a", 0.5691, 0, 0.0661], ["O", "1a", 0.9092, 0, 0.5673], ["O", "1b", 0.0739, 0.5, 0.5173], ["O", "1b", 0.3961, 0.5, 0.0212], ["O", "2c", 0.1943, 0.2127, 0.2487], ["O", "2c", 0.2886, 0.2078, 0.7492], ["O", "2c", 0.7029, 0.2985, 0.331], ["O", "2c", 0.7919, 0.2996, 0.8429]], "relaxed_in": "r²SCAN", "starting_structure": "a calculated one from the Materials Project", "slab": {"atoms": 40, "thickness_A": 15.3, "surface_cell": {"a": 5.35, "b": 5.49, "gamma": 90.2}}}, "ground_state": {"method": "r²SCAN", "program": "dft", "energy_above_hull_meV_per_atom": 0, "magnetic_order": "ferromagnetic", "kind_of_order_is_decided_in_this_method": false}, "notes_on_the_results": {"notes": ["A work function as low as this is doubtful, and the real one is probably higher.", "In r²SCAN+U (U = 1.4 eV on Ti) the crystal is a metal. Here it's relaxed and cut without the U, which our slabs keep only for closed shells, or for magnets with a clear gap. The slab's d or f electrons may still have settled in other orbitals than the crystal's, which isn't checked directly.", "The remaining notes are on the crystal's structure and ground state.", "The magnetic order is undecided, since the lowest states are too close to rank with confidence.", "The ground state's Fermi level lies about 0.5 eV above a gap of about 3.0 eV, with 1 electron between them for every 20 atoms. A functional without exact exchange, or a high symmetry, can spread out a carrier that the real crystal traps."]}, "run_times": {"this_property": ["The learned potential PET-OMat, first guess at the structure, which DFT may not use (20 atoms): 7 s on 4 vCPUs (AMD EPYC).", "The learned potential PET-OMat, screening and relaxations of candidate slabs, 3 runs (at most 96 atoms): from 1.7 min (1 face) to 5.1 min (13 faces) on 16 vCPUs (AMD EPYC), summing to 9.1 min.", "r²SCAN relaxation in a fixed cell, 5 runs (40 atoms, spin-polarised, cell with vacuum): from 88 s (35 k-points, 6 steps) to 3.2 min (49 k-points, 6 steps) on 16 vCPUs (AMD EPYC), summing to 9.5 min.", "r²SCAN single point, 8 runs (spin-polarised): from 2.0 min (40 atoms, 80 k-points, cell with vacuum) to 4.5 min (40 atoms, 110 k-points, cell with vacuum) on 16 vCPUs (AMD EPYC), summing to 21 min.", "Together these used 11 vCPU-hours.", "These runs were for 5 cuts of its faces together."]}}